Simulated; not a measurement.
{"formula": "FeRu5Al4", "space_group": "P4/mmm", "property": "orbital make-up of the electronic states", "method": {"name": "r²SCAN, with Löwdin's projections of the states", "program": "our DFT code", "known_error": "In our tests on 61 crystals, our DFT code and VASP agreed within 0.05 eV on a centre and 1 point on a share nine times in ten, but another choice of orbitals often changes a share by 10 to 60% of itself, and typically moves a centre by 0.1 eV, or by 0.3 for an early metal's d and 0.7 for a metal's p."}, "notes": ["Our DFT code projects the states on free atoms' orbitals, made orthogonal by Löwdin's method, and our own script averages over energy, so counts and shares are approximate.", "A shell's centre is the mean energy of the middle 80% of its filled states, over all its element's atoms, and its marks are the means around their 10% and 90% points. Its count includes its share of the bonds, so a formally empty shell has one too.", "Energies are from the Fermi level, and states are counted down to −12 eV, or −17 for Al 3p. A shell may have gaps between its marks, so its centre is a mean and needn't be a level. Weight in a distant band can pull a mark far out, and the centre too.", "Densities of states are of both spins, and are converged to about 5%, except beside narrow peaks and in dips. Those at the Fermi level are averaged over about 0.1 eV, so beside a steep edge they take in its tail.", "The rest of the states lies in shells that aren't named, such as most elements' outer s, or in no orbital, as between the atoms. Most metals' empty p shells aren't projected on, so their neighbours' counts and shares take in part of that weight.", "The remaining notes are on the crystal's structure and ground state.", "r²SCAN puts the magnetic metals Cr, Fe and Co too low in energy beside many of their compounds, so one that has been made can seem unstable, most of all where that element is among its competing phases.", "r²SCAN can give a metal moments that are too large, or that the real one lacks, and can choose the wrong order."], "values": {"filled_shells": {"Fe 3d": {"electrons_per_atom": 6.4, "centre_eV": -3.53, "lower_mark_eV": -5.2, "upper_mark_eV": -1.3}, "Ru 4d": {"electrons_per_atom": 7.6, "centre_eV": -2.3, "lower_mark_eV": -5.0, "upper_mark_eV": -0.5}, "Al 3p": {"electrons_per_atom": 2.0, "centre_eV": -3.72, "lower_mark_eV": -7.0, "upper_mark_eV": -0.9}}, "states_at_the_fermi_level_per_eV_per_atom": 0.77, "mean_states_per_eV_per_atom_in_ranges_from_the_fermi_level": {"−1.5 to 0 eV": 1.12, "−0.3 to 0 eV": 0.77, "0 to 0.3 eV": 0.61, "0 to 1.5 eV": 0.46}, "shares_at_the_fermi_level_percent": {"Ru 4d": 82, "Al 3p": 8, "Fe 3d": 5, "the rest": 5}, "states_at_the_fermi_level_per_eV_per_atom_of_its_element": {"Fe 3d": 0.4, "Ru 4d": 1.26, "Al 3p": 0.15}}, "structure": {"cell": {"a": 2.973, "c": 14.917}, "sites": [["Fe", "1a", 0, 0, 0], ["Ru", "1d", 0.5, 0.5, 0.5], ["Ru", "2h", 0.5, 0.5, 0.0976], ["Ru", "2h", 0.5, 0.5, 0.2994], ["Al", "2g", 0, 0, 0.2014], ["Al", "2g", 0, 0, 0.4]], "relaxed_in": "r²SCAN", "starting_structure": "a calculated one from the Alexandria database"}, "ground_state": {"method": "r²SCAN", "program": "our DFT code", "energy_above_hull_meV_per_atom": 25, "magnetic_order": "antiferromagnetic"}, "notes_on_the_results": {"notes": ["Within 1.5 eV of the Fermi level the density of states, per eV and atom and averaged over about 0.1 eV, is highest (1.48) at −1.05 eV. It stays above half of that from −2.48 to +0.08 eV, which reaches beyond those 1.5 eV. Within 1.5 eV of the Fermi level it is lowest (0.26) at +0.85 eV."]}, "run_times": {"this_property": ["Our DFT code, r²SCAN single point with density of states (40 atoms, 135 k-points, 640-point k-mesh for the density of states, spin-polarised): 3.9 min on 16 vCPUs (AMD EPYC)."]}}